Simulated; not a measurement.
{"series": "Interstitial Cl at the dislocations of CdTe", "what_changes": "the dislocation", "about": "These values are gathered from the members' own records, and the series may have further members that aren't given here. A pair of members is compared in the methods that have both. The methods disagree on it if two put it in opposite orders, each by more than any stated margin, and it's otherwise too close to tell if one is within that margin. Signs are counted likewise. A percentage is null where the mean size is within the margin. Agreement between methods doesn't show that they're right.", "quantities": [{"quantity": "the binding energy at the best place found, with the Fermi level at mid-gap unless a note says otherwise, in eV (positive for attraction)", "methods_and_checks": ["Plane-wave PAW DFT, on periodic arrays of dislocations 1 to 4 nm apart. r²SCAN relaxed the structures, and the other methods are single points. This kind of calculation missed its small check against measurements. In Si, r²SCAN binds neutral O 44% and neutral B 90% more strongly than measured, and neutral Au 53% more weakly, though measurements average over sites. A weaker check of sites, mostly against images of nitride alloys, passed with 9 of 10: in eight cases in GaN, AlN and diamond (four from one experiment) r²SCAN puts the solute on the observed side of the core, as its size alone would, and in GaN it picks the dislocation that gathers more Al, but not the one that gathers more Mg. Binding energies in other hosts, and the charge levels, are unchecked."], "members": [{"member": "30° Shockley partial (Cd core)", "note": "Its charge is −1 at the core and −1 in the perfect crystal. Its record lists doubts.", "r²SCAN": 1.45, "HSE06": 1.47, "dielectric-dependent r²SCAN hybrid": 1.47}, {"member": "30° Shockley partial (Te core)", "note": "Its charge is +1 at the core and −1 in the perfect crystal. Its Fermi level is 57% of the way up the gap. Its record lists doubts.", "r²SCAN": 1.46, "HSE06": 1.69, "dielectric-dependent r²SCAN hybrid": 1.45}, {"member": "Frank partial of interstitial type (Cd core)", "note": "Its charge is +1 at the core and −1 in the perfect crystal. Its Fermi level is 65% of the way up the gap. Its record lists doubts.", "r²SCAN": 2.17, "HSE06": 2.33, "dielectric-dependent r²SCAN hybrid": 2.12}, {"member": "Frank partial of interstitial type (Te core)", "note": "Its charge is +1 at the core and −1 in the perfect crystal. Its record lists doubts.", "r²SCAN": 1.63, "HSE06": 1.89, "dielectric-dependent r²SCAN hybrid": 1.66}, {"member": "perfect screw dislocation (shuffle set)", "note": "Its charge is +1 at the core and −1 in the perfect crystal. Its record lists doubts.", "r²SCAN": 1.39, "HSE06": 1.71, "dielectric-dependent r²SCAN hybrid": 1.51}], "agreement": {"margin": 0.03, "all methods": {"on_each_member's_sign": {"agree": 5, "disagree": 0}, "on_each_pair's_order": {"agree": 7, "disagree": 2, "too_close_to_tell": 1}}, "HSE06 against r²SCAN": {"on_each_member's_sign": {"agree": 5, "disagree": 0}, "on_each_pair's_order": {"agree": 7, "disagree": 1, "too_close_to_tell": 2}, "mean_difference": 0.198, "mean_absolute_difference_as_percent_of_the_mean_size": 12.2, "mean_absolute_difference_in_changes_between_members_as_percent_of_their_mean_size": 40.2}, "dielectric-dependent r²SCAN hybrid against r²SCAN": {"on_each_member's_sign": {"agree": 5, "disagree": 0}, "on_each_pair's_order": {"agree": 7, "disagree": 2, "too_close_to_tell": 1}, "mean_difference": 0.022, "mean_absolute_difference_as_percent_of_the_mean_size": 2.8, "mean_absolute_difference_in_changes_between_members_as_percent_of_their_mean_size": 21.8}}}]}